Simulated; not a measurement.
{"formula": "BaAu2F12", "space_group": "P-4m2", "property": "electronic permittivity and Born charges", "method": {"name": "HSE06 perturbation theory, with the ions held, on the structure from r²SCAN+rVV10", "program": "dft", "known_error": "In our tests of HSE06 on 19 crystals without moments, the electronic permittivity was typically 2% from the measured one, and at worst 35% too low."}, "notes": ["The indices and the reflectance, at normal incidence, hold well below the gap and above the vibrations, and the polarisability is by Clausius and Mossotti's relation. A single permittivity is a mean over directions, and the single index and the reflectance follow from the mean electronic permittivity. The principal indices are listed lowest first, and the birefringence is their spread.", "Tensors have x along a and y in the plane of a and b, and a Born tensor is that of the atom at its site's listed position, with a row for each direction of the field. An element's sites are numbered in the structure's order.", "The structure's stability wasn't tested in HSE06.", "The values leave out spin–orbit coupling.", "The remaining notes are on the crystal's structure and ground state.", "In our tests on compounds of Rh, Ir, Pd, Pt or Au with oxygen or a halogen, the gap in r²SCAN+rVV10 was typically 30 to 50% narrower than HSE06's, which may itself be too wide."], "structure": {"cell": {"a": 6.223, "c": 6.505}, "sites": [["Ba", "1a", 0, 0, 0], ["Au", "2g", 0, 0.5, 0.2818], ["F", "2g", 0, 0.5, 0.5722], ["F", "2g", 0, 0.5, 0.9858], ["F", "8l", 0.2075, 0.2735, 0.2735]], "relaxed_in": "r²SCAN+rVV10", "starting_structure": "a guess, made by putting other elements into another crystal's structure, and relaxing or resizing it with learned potentials"}, "values": {"electronic_permittivity": 2.37, "refractive_index": 1.54, "principal_refractive_indices": [1.535, 1.535, 1.547], "birefringence": 0.012, "reflectance_below_the_gap": 0.045, "electronic_polarisability_Å3_per_formula_unit": 18.8, "electronic_permittivity_tensor": [[2.36, 0, 0], [0, 2.36, 0], [0, 0, 2.39]], "born_charges_e": [{"site": "Ba", "mean": 2.6, "tensor": [[2.62, 0, 0], [0, 2.62, 0], [0, 0, 2.54]]}, {"site": "Au", "mean": 2.86, "tensor": [[2.41, 0, 0], [0, 3.32, 0], [0, 0, 2.85]]}, {"site": "F1", "mean": -0.64, "tensor": [[-0.33, 0, 0], [0, -0.37, 0], [0, 0, -1.23]]}, {"site": "F2", "mean": -0.79, "tensor": [[-0.29, 0, 0], [0, -0.64, 0], [0, 0, -1.45]]}, {"site": "F3", "mean": -0.68, "tensor": [[-0.61, 0.44, 0.03], [0.4, -1.07, -0.25], [-0.04, -0.16, -0.36]]}]}, "ground_state": {"method": "r²SCAN+rVV10", "program": "dft", "energy_above_hull_meV_per_atom": 20, "magnetic_order": "none"}, "notes_on_the_results": {"notes": ["The remaining notes are on the crystal's structure and ground state.", "The crystal lies 20 meV per atom above another structure of this formula, one built by analogy with a form of BaSb₂F₁₂, in space group P1."]}, "run_times": {"this_property": ["HSE06 single point (15 atoms, 3×3×3 k-mesh): 20 s on 16 vCPUs (Intel Xeon).", "HSE06 DFPT permittivity and Born charges with their ground state (15 atoms, 3×3×3 k-mesh, further k-points of its own for the field's response): 2.7 min on 16 vCPUs (Intel Xeon).", "Together these used 49 vCPU-minutes."]}}